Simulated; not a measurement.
{"formula": "SrB2S4", "space_group": "P2_1/c", "property": "point defect", "of": {"defect": "B vacancy", "site": ["B", "4e", 0.4657, 0.5839, 0.5689]}, "method": {"name": "r²SCAN supercell at one k-point, searched from several starting structures in PBEsol, corrected for its size, and set against HSE06's band edges", "program": "VASP 6.6.1, with our DFT code for the band edges and the permittivity, and pydefect 0.10.1 for the correction", "known_error": "This sort of defect wasn't checked systematically, but donors' levels deeper than 0.1 eV were 0.4 eV from measured ones on average, and anion vacancies' 0.6 eV, and localised holes were up to 0.8 eV too deep; formation energies were 0.5 eV off for Schottky and Frenkel pairs, nearly all in halides, and a like calculation of neutral oxygen vacancies was 0.8 eV off."}, "notes": ["At a charge of −1 or above, the vacancy's holes can bond the anions around it in many ways. So further starting structures brought those anions together, or moved one towards the empty site. The most promising new structures, if any, were also relaxed in r²SCAN, and count where it finds them clearly lower. A still lower one isn't ruled out.", "The remaining notes are on the crystal's structure and ground state.", "The gap in r²SCAN is typically 20 to 30% too narrow, by our tests."], "caution": "Some of these results are doubtful; see the notes after them.", "values": {"host_band_gap_eV": 3.83, "stable_charges": [1, -1, -2, -3], "further_charges_may_be_stable": true, "transition_levels": [{"charges": "+1/-1", "above_valence_band_eV": 1.19, "below_conduction_band_eV": 2.64}, {"charges": "-1/-2", "above_valence_band_eV": null, "below_conduction_band_eV": null}, {"charges": "-2/-3", "above_valence_band_eV": 2.37, "below_conduction_band_eV": 1.46, "kind": "hole localised at the defect"}], "formation_energy_with_fermi_level_at_valence_band_top_eV": {"+1": 0.11, "-1": 2.48, "-2": 4.55, "-3": 6.92}, "formation_energy_with_fermi_level_in_mid_gap_eV": 0.57, "growth_for_these_energies": {"favours_the_defect": "most", "chemical_potentials_from_elements_at_0_K_eV": {"B": -1.24}, "in_equilibrium_with": ["solid Sr₃B₂S₆ from the Materials Project", "solid BS₂"]}, "opposite_growth": {"chemical_potentials_from_elements_at_0_K_eV": {"B": -0.24}, "in_equilibrium_with": ["solid Sr₃B₂S₆ from the Materials Project", "solid B₆S from our own calculations"], "adds_to_formation_energy_eV": 1.0}, "unpaired_electrons": {"+1": 0, "-1": 0, "-2": 1, "-3": 0}, "capture_of_a_carrier": {"charge_before": -2, "captures": "electron", "zero_phonon_line_eV": 1.46, "relaxation_energy_eV": 0.77, "mean_phonon_energy_meV": 37, "huang_rhys_factor": 20.9, "classical_barrier_to_nonradiative_capture_eV": 0.15, "emission_peak_if_radiative_eV": 0.68, "emission_width_at_300_K_eV": 0.51}}, "structure": {"cell": {"a": 6.512, "b": 14.204, "c": 6.12, "beta": 109.98}, "sites": [["Sr", "4e", 0.1889, 0.1032, 0.3043], ["B", "4e", 0.2709, 0.7278, 0.8202], ["B", "4e", 0.4657, 0.5839, 0.5689], ["S", "4e", 0.0857, 0.7389, 0.0062], ["S", "4e", 0.2673, 0.0075, 0.8563], ["S", "4e", 0.3708, 0.5998, 0.8301], ["S", "4e", 0.4724, 0.1957, 0.0609]], "relaxed_in": "r²SCAN", "starting_structure": "a measured one from the Crystallography Open Database"}, "ground_state": {"method": "r²SCAN", "program": "our DFT code", "energy_above_hull_meV_per_atom": 0, "magnetic_order": "none"}, "notes_on_the_results": {"notes": ["Charges from +1 to −3 were calculated, in a supercell of 84 atoms whose images lie 10.3 Å apart. There, at one mean-value k-point, away from Γ, VASP relaxed 39 defect structures with PBEsol, and then, with r²SCAN, the best at each charge that the defect held. A relaxation stops, often at its first step in the second functional, once it is predicted to gain under 4 meV more in the first or 8 meV in the second, and that gain is counted. One that runs out of steps may have up to 50 meV left. The size correction (after Kumagai and Oba) uses a static permittivity of 8.4 to 10.9 by axis. Of two sites it is on the one that is lowest at a charge of −3, by 0.88 eV in PBEsol. Its other charges were started only there, and on another site its levels may differ.", "Aligned by the mean electrostatic potential, HSE06's valence-band top lies 0.42 eV below r²SCAN's, and its conduction-band bottom 0.27 eV above r²SCAN's, whose gap is 3.13 eV with the supercell's settings. Unless it is said below, a deep level stays put while those edges move, so its depth changes by that edge's shift.", "The level (+1/−1) is where those two charges cross, but the charge 0 may be stable between them, since its hole might trap itself in so polar a crystal, and no distortion that would trap it was calculated. The charge of +1 may not be stable at all, since the state at a charge of 0 may lie lower. The level (−1/−2) isn't settled, since if the localised hole comes out too deep, it comes out too near the valence band. The crossing (−1/−3) doesn't depend on that, and lies 2.22 eV above the valence-band top. At the level (−2/−3) the hole is localised on a pair of S that were 3.46 Å apart. Its energy is taken from the orbital that it empties, in the distorted cell with that orbital filled, since r²SCAN would spread it out, and moves with the valence-band top from r²SCAN to HSE06.", "At a charge of −3, its 4 nearest S (at first 1.88 to 1.97 Å away) move by 0.2 to 0.5 Å outwards. At a charge of −1, its 4 nearest S (at first 1.88 to 1.97 Å away) move by up to 0.5 Å outwards and 0.5 Å inwards, and two S have formed a bond of 2.10 Å. At a charge of +1, one S atom nearby moves 1.3 Å towards the site, and then has 2 S at 2.05 Å. At a charge of −2 the defect has the localised hole. It is shared by two S, which close from 3.46 to 2.90 Å and hold 40% of its orbital each.", "At a charge of −2 the defect can capture an electron from the conduction-band bottom, which frees 1.46 eV. The atoms then move, by 5.1 amu^½ Å in mass-weighted distance, and give 0.77 eV to phonons, so the emission peaks at 0.68 eV. Of that relaxation, 0.16 eV is the correction for the cell's size, mostly for the ions' polarisation beyond it. The motion and its forces are only those within the cell. By the forces that set off that motion, the phonons' mean energy is 37 meV, and so the Huang–Rhys factor is 21. That makes the band 0.40 eV wide at half its height in the cold, and 0.51 eV at 300 K. The two states' parabolas cross 0.15 eV up, which is the classical barrier to capture without light. Any error in HSE06's gap passes into these energies. Stiff modes rule the phonons' mean energy, so the Huang–Rhys factor is a lower bound. The electron is taken from its band's edge, though by this method it first traps itself in this crystal, by 0.72 eV, which would lower the zero-phonon line by as much. In our tests in GaN, this method's emission peaks were 0.15 to 0.9 eV too low.", "These further numbers aren't settled. A state at a charge of 0 isn't counted, since this method can't put a further, loosely held hole on the same footing as the trapped first one. If it is counted, then by r²SCAN's own states, at +1, 0, −1, −2 and −3, without the trapped one, the metastable (0/−1) lies 0.72 eV above the valence-band top.", "These numbers aren't settled, and are only for information. Counted from the valence-band top, the runs put the level (−1/−2) at 2.07 eV.", "With the Fermi level less than 1.55 eV below the conduction-band bottom its energy is below zero, so it would form until it had pushed the Fermi level back.", "The size correction reaches 1.6 eV, so the energy at a charge of −3 is less sure. The charge −2 is stable by only 0.15 eV, which is within this method's error, so it may not be stable at all. Only the nearest neighbours are listed, so longer bonds may be left out. HSE06 often makes so wide a gap too narrow, by a few tenths of an eV or, in the widest, by over 2 eV, so levels may lie further from one edge or both than is given, and one just inside the true gap may be missed. The edges' error also passes into the formation energies of charged states, and of those with a shallow or localised carrier."]}, "run_times": {"this_property": ["Our DFT code, r²SCAN single point (28 atoms, 20 k-points): 17 s on 4 vCPUs (AMD EPYC).", "Our DFT code, HSE06 single point with band energies (28 atoms, 12 k-points, bands at 1 k-point): 1.8 min on 16 vCPUs (AMD EPYC).", "Our DFT code, r²SCAN single point with band energies (28 atoms, 40 k-points, bands at 4 k-points): 12 s on 16 vCPUs (AMD EPYC).", "Our DFT code, r²SCAN DFPT Γ-point phonons, permittivity and Born charges with their ground state (28 atoms, 20 k-points, 80-point k-mesh for the density and further k-points of its own for the field's response): 2.5 min on 16 vCPUs (AMD EPYC).", "pydefect, finite-size charge corrections, 46 runs: 2 to 8 s each on 4 vCPUs, summing to 2.3 min.", "Its runs, timed or not, include those on the perfect crystal, and any on an element, but not those behind its hull of competing phases."]}}